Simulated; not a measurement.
{"formula": "V6GaAs", "space_group": "Pm-3", "property": "relaxed structure and formation energy", "method": {"name": "r²SCAN", "program": "dft", "known_error": "On magnetic metals in our tests, it missed measured formation enthalpies by 0.08 eV per atom and volumes by 2% on average. Its competing phases and elements may have used any of our builds. Put on one zero, their energies agreed within 0.13 meV per atom in nine of ten, but about one magnetic run in fifty ended in another state."}, "notes": ["A learned potential took the relaxation's first steps, and DFT finished it. No distortion of lower symmetry was looked for, except any that an order of spins or orbitals brings, so the crystal may be unstable against one.", "The hull is built from a list of measured and predicted phases of these elements, in the same method. Most of those were relaxed by a learned potential and then loosely by DFT, which in a few left the potential's cell as it was.", "In our tests the cohesive energies of 22 transition metals missed by 0.4 eV per atom on average, and a compound carries its elements' errors in proportion.", "The states at the Fermi level are averaged over about 0.1 eV.", "Our list of phases has no other structure of this formula, so none was compared."], "caution": "Some of these results are doubtful; see the notes after them.", "structure": {"cell": {"a": 4.732}, "sites": [["V", "6f", 0.2533, 0, 0.5], ["Ga", "1a", 0, 0, 0], ["As", "1b", 0.5, 0.5, 0.5]], "relaxed_in": "r²SCAN", "before_relaxation": {"source": "a calculated one, made by putting other elements into a structure from the Materials Project or the Crystallography Open Database and relaxing it with the learned potential PET-OMat", "space_group": "Pm-3", "cell": {"a": 4.765}, "sites": [["V", "6f", 0.2533, 0, 0.5], ["Ga", "1a", 0, 0, 0], ["As", "1b", 0.5, 0.5, 0.5]]}}, "values": {"formation_energy_eV_per_atom": -0.376, "energy_above_hull_meV_per_atom": 26, "cohesive_energy_eV_per_atom": 4.59, "band_gap_eV": 0.0, "states_at_fermi_level_per_eV_per_atom": 1.28, "unenhanced_sommerfeld_coefficient_mJ_per_K2_per_mol_of_atoms": 3.01, "density_g_per_cm3": 7.05, "volume_Å3_per_atom": 13.25, "magnetic_order": "ferromagnetic", "kind_of_order_is_decided_in_this_method": false, "net_moment_μB_per_formula_unit": 1.13, "dimensions_of_bonding": 3, "is_polar": false, "nearest_neighbours_Å": {"V–V": 2.34, "V–As": 2.64, "V–Ga": 2.65}, "neighbours": {"V": "10 V (1 at 2.34, 1 at 2.40 and 8 at 2.90 Å), 2 As at 2.64 Å and 2 Ga at 2.65 Å", "Ga": "12 V at 2.65 Å [icosahedron]", "As": "12 V at 2.64 Å [AsV₁₂ icosahedron]"}, "lowest_mixture_of_other_formulas": [{"formula": "V3As", "space_group": "Pm-3n", "share_of_atoms": 0.5, "formation_energy_eV_per_atom": -0.527, "structure_is_from": "the Materials Project"}, {"formula": "V3Ga", "space_group": "Fm-3m", "share_of_atoms": 0.5, "formation_energy_eV_per_atom": -0.278, "structure_is_from": "our own calculations"}], "energy_above_that_mixture_meV_per_atom": 26}, "notes_on_the_results": {"notes": ["The formation energy is relative to bcc V, α-Ga and black As (not its usual form).", "The relaxed crystal is itself among the listed phases, one from OQMD.", "The magnetic order is undecided, since the lowest states are too close to rank with confidence. DFT often gives a metal weak moments that the real one lacks, so this one's may not be real."]}, "run_times": {"relaxation_and_ground_state": ["The learned potential PET-OMat, first guess at the structure, which DFT may not use (8 atoms): 8 s on 4 vCPUs (Intel Xeon).", "r²SCAN single point, 9 runs (8 atoms): from 7 s (5×5×5 k-mesh, spin-polarised) to 67 s (432 k-points, spin-polarised, light settings) on 4 vCPUs (AMD EPYC), summing to 3.6 min.", "r²SCAN single point, 6 runs (spin-polarised): from 12 s (16 atoms, 6×6×6 k-mesh, light settings) to 78 s (16 atoms, 432 k-points) on 16 vCPUs (AMD EPYC), summing to 3.3 min.", "r²SCAN relaxation (8 atoms, 432 k-points, spin-polarised, 4 steps): 9 s on 16 vCPUs (AMD EPYC).", "r²SCAN single point with band energies (8 atoms, 864 k-points, bands at 121 k-points, spin-polarised): 10 s on 16 vCPUs (AMD EPYC).", "Together these used 72 vCPU-minutes."]}}